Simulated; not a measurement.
{"formula": "Cs3IBr", "space_group": "P2_1/m", "property": "orbital make-up of the electronic states", "method": {"name": "r²SCAN+rVV10, with Löwdin's projections of the states", "program": "our DFT code", "known_error": "In our tests on 61 crystals, our DFT code and VASP agreed within 0.05 eV on a centre and 1 point on a share nine times in ten, but another choice of orbitals often changes a share by 10 to 60% of itself, and typically moves a centre by 0.1 eV, or by 0.3 for an early metal's d and 0.7 for a metal's p."}, "notes": ["Our DFT code projects the states on free atoms' orbitals, made orthogonal by Löwdin's method, and our own script averages over energy, so counts and shares are approximate.", "A shell's centre is the mean energy of the middle 80% of its filled states, over all its element's atoms, and its marks are the means around their 10% and 90% points. Its count includes its share of the bonds, so a formally empty shell has one too.", "Energies are from the Fermi level, and states are counted down to −17 eV. A shell may have gaps between its marks, so its centre is a mean and needn't be a level. Weight in a distant band can pull a mark far out, and the centre too.", "Densities of states are of both spins, and are converged to about 5%, except beside narrow peaks and in dips. Those at the Fermi level are averaged over about 0.1 eV, so beside a steep edge they take in its tail.", "The empty d shell of Cs isn't projected on, though those of Ca, Sr and Ba are. So the other atoms' figures take in part of that weight, and can read up to about a fifth higher than they would beside one of those three.", "These states are calculated without spin–orbit coupling, which would split Br 4p, Cs 5p and I 5p.", "The remaining notes are on the crystal's structure and ground state.", "Without a U, r²SCAN+rVV10 can turn an insulating oxide or halide with moments into a metal."], "caution": "Some of these results are doubtful; see the notes after them.", "structure": {"cell": {"a": 9.24, "b": 5.044, "c": 13.94, "beta": 104.31}, "sites": [["Cs", "2e", 0.0055, 0.25, 0.3245], ["Cs", "2e", 0.2625, 0.25, 0.9926], ["Cs", "2e", 0.4848, 0.25, 0.6785], ["I", "2e", 0.7496, 0.25, 0.5031], ["Br", "2e", 0.6288, 0.25, 0.1642]], "relaxed_in": "r²SCAN+rVV10", "starting_structure": "a calculated one from the Alexandria database"}, "values": {"filled_shells": {"Cs 5p": {"electrons_per_atom": 6.0, "centre_eV": -11.08, "lower_mark_eV": -11.2, "upper_mark_eV": -11.0}, "I 5p": {"electrons_per_atom": 5.8, "centre_eV": -4.43, "lower_mark_eV": -4.8, "upper_mark_eV": -4.2}, "Br 4p": {"electrons_per_atom": 5.8, "centre_eV": -4.96, "lower_mark_eV": -5.1, "upper_mark_eV": -4.8}}, "states_at_the_fermi_level_per_eV_per_atom": 0.21, "mean_states_per_eV_per_atom_in_ranges_from_the_fermi_level": {"−1.5 to 0 eV": 0.13, "−0.3 to 0 eV": 0.24, "0 to 0.3 eV": 0.25, "0 to 1.5 eV": 0.74}, "shares_at_the_fermi_level_percent": {"Br 4p": 2, "I 5p": 2, "the rest": 97}, "states_at_the_fermi_level_per_eV_per_atom_of_its_element": {"I 5p": 0.016, "Br 4p": 0.016}}, "ground_state": {"method": "r²SCAN+rVV10", "program": "our DFT code", "energy_above_hull_meV_per_atom": 76, "magnetic_order": "ferromagnetic", "kind_of_order_is_decided_in_this_method": false}, "notes_on_the_results": {"notes": ["Within 1.5 eV of the Fermi level the density of states, per eV and atom and averaged over about 0.1 eV, is highest (1.41) at +1.05 eV. Unaveraged, it is under 0.002, as in a gap or a very light band, from about −4.08 to −1.08 eV.", "The rest of the states lies in shells that aren't named, such as most elements' outer s, or in no orbital, as between the atoms. At the Fermi level it is so large that the named shells are a poor description. Most metals' empty p shells aren't projected on, so their neighbours' counts and shares take in part of that weight.", "The remaining notes are on the crystal's structure and ground state.", "The magnetic order is undecided, since no order with opposed spins was tried. DFT often gives a metal weak moments that the real one lacks, so this one's may not be real."]}, "run_times": {"this_property": ["Our DFT code, r²SCAN+rVV10 single point with density of states (10 atoms, 84 k-points, 520-point k-mesh for the density of states, spin-polarised): 3.1 min on 16 vCPUs (Intel Xeon)."]}}